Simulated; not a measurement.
{"title": "On fluorinated wurtzite ZnO(10-10), with 11.9 F per nm², B(OCH₃)₃ hands one OCH₃ to one Zn atom, and leaves with one of the surface's halogen atoms", "sort": "barrier of a ligand exchange", "process": "A model of a step in thermal atomic layer etching. Materials and reagents are varied systematically, so this pair needn't be a known or workable etch.", "equation": "F* + B(OCH₃)₃ → OCH₃* + BF(OCH₃)₂", "notation": "A star marks what is bound to the surface. Each gas is the one written molecule, though some would condense or form dimers, as those of Al and Ga do strongly.", "surface": "fluorinated wurtzite ZnO(10-10), with 11.9 F per nm². The reacting atom is one of the top Zn atoms, chosen for its bonds to F. It starts with 4 F and 1 O as neighbours, of which no F is terminal. Only paths that hand the ligand to that atom were searched.", "series": [{"series": "On fluorides and fluorinated surfaces, B(OCH₃)₃ hands one OCH₃ to a metal atom, and leaves with one of the surface's halogen atoms", "what_changes": "the surface", "here": "fluorinated wurtzite ZnO(10-10), with 11.9 F per nm²"}, {"series": "On fluorinated wurtzite ZnO(10-10), with 11.9 F per nm², a reagent hands one OCH₃ to one Zn atom, and leaves with one of the surface's halogen atoms", "what_changes": "the reagent", "here": "B(OCH₃)₃"}, {"series": "On fluorinated wurtzite ZnO(10-10), with 11.9 F per nm², BL₃ hands one L to one Zn atom, and leaves with one of the surface's halogen atoms", "what_changes": "the ligand L", "here": "OCH₃"}], "method": {"slab": "The slab was cut from the bulk crystal, with 4 bilayers, of which the lowest 2 are held. Some of the top layer's O were each exchanged for two F, at places that were sought with the learned potential PET-MAD and ranked in r²SCAN+rVV10. That layer is an oxyfluoride, with about a quarter of the F below the surface. Its back has the same ending, which is held too. For this record DFT relaxed all but the 72 held atoms of the slab's 144 (Zn₆₄O₄₈F₃₂), in a periodic cell of 12.23 by 12.23 Å at 116° (1.34 nm²) that is 30 Å high.", "dft": "Plane-wave PAW DFT in our DFT code, with a cutoff of 570 eV (around which the plane waves fade out), the Γ point alone, Gaussian smearing of 0.02 eV and a dipole correction. Each gas is one molecule in a box, at the same cutoff. Structures were converged on r²SCAN+rVV10's own forces, to 0.03 eV/Å unless a doubt says otherwise, by our optimiser, in which a learned potential only chooses the next point. Each energy is then a single point with a search for lower electronic states, magnetic ones included. The values in HSE06-D3(BJ), rev-vdW-DF2, RPBE and ωB97M-V are such single points on r²SCAN+rVV10's structures, and not those methods' own minima or saddles. RPBE has no dispersion term, so can put a state that dispersion binds, as it does a large adsorbed molecule, far too high. VASP 6.6.1 repeated r²SCAN+rVV10's single points, with its own PAW datasets and a cutoff of 600 eV.", "search": "Paths were searched with the potential PET-MAD (PET-MAD-S 1.6, learned from r²SCAN without spin), with D3(BJ) added. From 48 choices of reacting atoms it relaxed 485 poses with the bonds half made, tried to climb from 71 of them to saddles, and drove the bonds from 30 other starts, and found 75 paths, repeats included. The choices were of these sorts: B goes to a bridging F of the same Zn atom; B goes to a bridging F that isn't bonded to that Zn atom. 3 of the lowest paths were then tried in the DFT run that gave the path that was first chosen. Those counts are of one of this case's two tries. Each saddle has a negative curvature in DFT, and was followed down on both sides. A lower path, or another reaction altogether, may exist. Any barrier between the gas and the path's start wasn't searched for in DFT. Where a path's products lie above its saddle, it was ranked mostly by their energy in the potential. The potential also searched for deeper bound states, from about 30 starts in which the ligand had already passed. By the potential, none was deep enough for its rise to the products to exceed the path's largest. The saddle is too flat for the usual search. So DFT relaxed several points across the route, of which it's the highest, and its curvature of -0.02 eV/Å² is from their energies.", "zero_point_terms": "They are harmonic, from the vibrations of 18 atoms at and around the reacting bonds, with all the others held. None is given for a value whose free molecule isn't wholly among those atoms.", "warnings": "The optimiser's points go through the program's interface for dynamics, which can warn of a trajectory's energy whenever the search jumps to an unrelated structure. A real change of electronic state at a given structure shows against its single point, and is then listed as a doubt."}, "known_errors": ["This sort missed our check against the temperatures at which chlorosilanes begin to exchange Cl for F on fluoride powders, which tests only an order. Over 14 cases, the path's highest point over the free reagent in r²SCAN+rVV10 put 16 of 22 like pairs (73%) in the measured order, where the mark was 75% and chance gives 50%. No other reagent or sort of surface was tested. Si(CH₃)₄, which doesn't react, lay above SiCl₄ on 5 of the 5 fluorides that have both values, where the mark was 5 of 6. No single step's measured barrier was found.", "A search with twice the effort and another seed led DFT to a highest saddle or a product over 0.1 eV lower in 8 of 28 repeated cases (by up to 1.19 eV), and to another sort of outcome in 3. On bare oxides alone, it found a lower one in 4 of 7. A finer k-mesh changed 14 cases' energies by 0.003 eV on average (0.4% of their mean size), and by at most 0.01.", "Molecules and crystals passed our check of the changes between like cases, against measured or tabulated enthalpies, which include the vibrations that these energies lack. r²SCAN+rVV10's mean errors, with their shares of the enthalpies' mean size, were 0.17 eV (5%) for 19 sublimations of halides, 0.10 eV (9%) for 13 gaseous dimers and adducts, 0.31 eV (33%) for 9 gas reactions that each exchange two to four F for Cl (half of it from InF₃ alone) and 0.33 eV (35%) for 4 reactions that form gaseous acetylacetonates. In the first two groups its values mostly lie above the enthalpies. On r²SCAN+rVV10's structures the four shares were 4, 8, 50 and 52% in HSE06-D3(BJ); 11, 10, 39 and 46% in rev-vdW-DF2; 43, 42, 41 and 53% in RPBE; 4, 5, 35 and 24% in ωB97M-V.", "Energies are electronic ones, extrapolated to no smearing, with no zero-point, thermal or entropy terms and no spin–orbit coupling. They hold for this slab and coverage, and the slab's size wasn't varied for this case."], "doubts": ["Some of these results are doubtful; see the notes after them."], "reacting_bonds": {"site_and_mechanism": "B goes to a bridging F of the same Zn atom", "bonds_to_form": ["O146–Zn131", "B145–F139"], "bonds_to_break": ["B145–O146"], "bonds_free_to_break_or_stay": ["F139–Zn131", "F139–Zn136"]}, "outcome": "One saddle was found on the path. The step's largest rise is from the adsorbed complex to the products apart. ", "values": [{"quantity": "barrier", "definition": "The energy of the saddle less that of the adsorbed complex. The path itself starts 0.24 eV above the latter, and no barrier between those two was calculated.", "eV": {"r²SCAN+rVV10": 0.73, "HSE06-D3(BJ)": 0.72, "rev-vdW-DF2": 0.56, "RPBE": 0.32, "ωB97M-V": 0.69, "r²SCAN+rVV10 in VASP": 0.71}, "agreement": "The slab's 4 methods with dispersion span 0.17 eV, or 23% of r²SCAN+rVV10's value.", "zero_point_term_to_add_eV": {"r²SCAN+rVV10": -0.03}}, {"quantity": "saddle's energy from the gas, for a later part of the step", "definition": "The energy of the saddle less that of the reactants apart. It's negative where the saddle lies below the gas's level.", "eV": {"r²SCAN+rVV10": -0.82, "HSE06-D3(BJ)": -0.55, "rev-vdW-DF2": -0.5, "RPBE": 0.96, "ωB97M-V": -0.79, "r²SCAN+rVV10 in VASP": -0.82}, "agreement": "The slab's 4 methods with dispersion agree on the sign, and span 0.32 eV, or 39% of r²SCAN+rVV10's value. RPBE, without dispersion, has the opposite sign to r²SCAN+rVV10."}, {"quantity": "reverse barrier, for a part of the step", "definition": "The energy of the saddle less that of the path's end.", "eV": {"r²SCAN+rVV10": 0.13, "HSE06-D3(BJ)": 0.14, "rev-vdW-DF2": 0.14, "RPBE": 0.32, "ωB97M-V": 0.13, "r²SCAN+rVV10 in VASP": 0.14}, "agreement": "The slab's 4 methods with dispersion span 0.01 eV, or 8% of r²SCAN+rVV10's value.", "zero_point_term_to_add_eV": {"r²SCAN+rVV10": -0.01}}, {"quantity": "largest rise", "definition": "Each method's own largest rise from one state to a later one, between the reactants and the products, among the states that it calculated. In r²SCAN+rVV10 it's from the adsorbed complex to the products apart.", "eV": {"HSE06-D3(BJ)": 1.06, "rev-vdW-DF2": 0.84, "RPBE": 0.96, "ωB97M-V": 1.27, "r²SCAN+rVV10 in VASP": 1.31}}, {"quantity": "adsorption energy", "definition": "The energy of the adsorbed complex less that of the reactants apart. It's negative where the gas binds. That state is a chemically bound adduct, with B145–F139 formed. Only places near the reacting sites were searched.", "eV": {"r²SCAN+rVV10": -1.55, "HSE06-D3(BJ)": -1.27, "rev-vdW-DF2": -1.07, "RPBE": 0.64, "ωB97M-V": -1.48, "r²SCAN+rVV10 in VASP": -1.53}, "agreement": "The slab's 4 methods with dispersion agree on the sign, and span 0.48 eV, or 31% of r²SCAN+rVV10's value. RPBE, without dispersion, has the opposite sign to r²SCAN+rVV10."}, {"quantity": "reaction energy", "definition": "The energy of the products apart less that of the reactants apart. It's negative where the step releases energy. The surface after was relaxed from this path's end, and may not be in its lowest form.", "eV": {"r²SCAN+rVV10": -0.21, "HSE06-D3(BJ)": -0.21, "rev-vdW-DF2": -0.23, "RPBE": -0.06, "ωB97M-V": -0.21, "r²SCAN+rVV10 in VASP": -0.22}, "agreement": "The slab's 4 methods with dispersion agree on the sign, and span 0.02 eV, or 10% of r²SCAN+rVV10's value. RPBE, without dispersion, has the same sign as r²SCAN+rVV10."}, {"quantity": "reaction energy before anything leaves", "definition": "The energy of the path's end less that of the reactants apart.", "eV": {"r²SCAN+rVV10": -0.95, "HSE06-D3(BJ)": -0.69, "rev-vdW-DF2": -0.64, "RPBE": 0.64, "ωB97M-V": -0.91, "r²SCAN+rVV10 in VASP": -0.96}, "agreement": "The slab's 4 methods with dispersion agree on the sign, and span 0.31 eV, or 33% of r²SCAN+rVV10's value. RPBE, without dispersion, has the opposite sign to r²SCAN+rVV10."}, {"quantity": "desorption energy of what leaves", "definition": "The energy of the products apart less that of the path's end. It includes the surface's relaxation afterwards, and no barrier to it was searched for.", "eV": {"r²SCAN+rVV10": 0.74, "HSE06-D3(BJ)": 0.48, "rev-vdW-DF2": 0.41, "RPBE": -0.7, "ωB97M-V": 0.7, "r²SCAN+rVV10 in VASP": 0.74}, "agreement": "The slab's 4 methods with dispersion agree on the sign, and span 0.33 eV, or 45% of r²SCAN+rVV10's value. RPBE, without dispersion, has the opposite sign to r²SCAN+rVV10."}], "notes": ["The potential also found a route to the products apart with no saddle, whose top it puts at -0.2 eV, so the gas may be able to leave without crossing this one.", "No rate is given, since the barrier or the vibrations that were calculated don't support one."], "states": {"about": "All of these are r²SCAN+rVV10's, unless a key names another method. An atom's number is its place in the cell, and a bonded neighbour is any atom within about 1.3 times the sum of the covalent radii, which at a saddle can be a mere contact. Energies count from the surface before the step, with any arriving gas far away. An imaginary wavenumber is from DFT's curvature along a direction that the optimiser's model gave, so its size is a lower limit. Stiff vibrations are the harmonic ones above 1300 cm⁻¹, of the atoms around the reacting bonds alone. A slab's gap and edges are those of the whole thin slab at its k-points, surface states and underside included, so they aren't the material's own. Where a molecule has no bound empty level, its LUMO is a state of its box. The dipole is the whole cell's, and is positive where its positive end is on top.", "in_order": [{"state": "the surface before the step", "is": "a minimum", "lengths_Å": {"F139–Zn131": 1.92, "F139–Zn136": 1.95}, "bonded_neighbours_Å": {"Zn131": "F139 1.92, F144 1.94, F122 2.08, F107 2.23, O117 2.01", "Zn136": "O128 1.90, O120 2.09, F141 1.94, F139 1.95", "F139": "Zn131 1.92, Zn136 1.95"}, "bader_charges_e": {"Zn131": 1.46, "Zn136": 1.41, "F139": -0.74}, "gap_eV": {"r²SCAN+rVV10": 1.79, "HSE06-D3(BJ)": 3.08}, "band_edges_from_the_vacuum_eV": {"r²SCAN+rVV10": {"highest_filled": -7.93, "lowest_empty": -6.14}, "HSE06-D3(BJ)": {"highest_filled": -8.88, "lowest_empty": -5.8}}, "dipole_e_Å": -0.04}, {"state": "the arriving gas", "is": "a molecule of BC₃H₉O₃", "lengths_Å": {"B145–O146": 1.36}, "stiff_vibrations_per_cm": [1393, 1422, 1495, 1497, 1508, 3022, 3086, 3117], "bonded_neighbours_Å": {"B145": "O151 1.36, O146 1.36, O156 1.36", "O146": "B145 1.36, C147 1.42"}, "bader_charges_e": {"B145": 2.41, "O146": -1.39}, "homo_lumo_gap_eV": {"r²SCAN+rVV10": 6.81, "HSE06-D3(BJ)": 7.36}}, {"state": "the adsorbed complex", "is": "a minimum off the path, the lowest that was found with the gas whole, which may lie at another site", "energy_eV": -1.55, "lengths_Å": {"B145–O146": 1.5, "B145–F139": 1.49, "O156–Zn136": 1.94}, "stiff_vibrations_per_cm": [1474, 1484, 1499, 3042, 3122, 3130], "bonded_neighbours_Å": {"Zn136": "O128 1.87, O156 1.94, O120 2.11, F141 1.97", "F139": "B145 1.49, Zn131 2.26", "B145": "O151 1.38, O156 1.45, O146 1.50, F139 1.49", "O146": "C147 1.44, B145 1.50, Zn131 1.97", "O156": "C157 1.44, B145 1.45, Zn136 1.94"}, "bader_charges_e": {"Zn136": 1.38, "F139": -0.84, "B145": 2.46, "O156": -1.35, "sum over the atoms from the gas": 0.19}, "gap_eV": {"r²SCAN+rVV10": 1.63, "HSE06-D3(BJ)": 2.83}, "dipole_e_Å": 0.43, "other_bonds_since_the_reactants": "Zn136–O156 formed"}, {"state": "the path's start", "is": "a minimum", "energy_eV": -1.31, "lengths_Å": {"O146–Zn131": 2.21, "B145–F139": 1.47, "B145–O146": 1.52, "F139–Zn131": 3.52, "F139–Zn136": 2.08}, "other_bonds_since_the_reactants": "Zn131–O156 and Zn136–O146 formed"}, {"state": "the saddle", "is": "a saddle", "energy_eV": -0.82, "lengths_Å": {"O146–Zn131": 1.97, "B145–F139": 1.35, "B145–O146": 2.38, "F139–Zn131": 3.32, "F139–Zn136": 3.26}, "angles_deg": {"B145–O146–Zn131": 83, "F139–Zn131–O146": 52, "O146–B145–F139": 84, "Zn131–F139–B145": 61, "Zn136–F139–B145": 101}, "imaginary_wavenumber_per_cm": 29, "stiff_vibrations_per_cm": [1321, 1456, 1476, 1484, 1499, 3006, 3078, 3092], "bonded_neighbours_Å": {"Zn131": "O146 1.97, O117 2.02, O156 2.29, F144 1.97, F122 2.16", "Zn136": "O128 1.91, O146 1.99, O120 2.10, F141 1.98", "F139": "B145 1.35", "O146": "C147 1.44, Zn131 1.97, Zn136 1.99"}, "bader_charges_e": {"Zn131": 1.42, "Zn136": 1.37, "F139": -0.87, "B145": 2.44, "O146": -1.17}, "gap_eV": {"r²SCAN+rVV10": 1.75, "HSE06-D3(BJ)": 3.02}, "dipole_e_Å": 0.71, "other_bonds_since_the_reactants": "Zn131–O156 formed"}, {"state": "the path's end", "is": "a minimum", "energy_eV": -0.95, "lengths_Å": {"O146–Zn131": 1.92, "B145–O146": 3.56, "F139–Zn131": 3.69, "F139–Zn136": 4.5}, "stiff_vibrations_per_cm": [1365, 1465, 1472, 1494, 1499, 2996, 3066, 3080], "bonded_neighbours_Å": {"Zn131": "O146 1.92, O117 2.01, F144 1.95, F122 2.15", "Zn136": "O128 1.92, O146 1.97, O120 2.08, F141 1.98", "F139": "B145 1.34", "O146": "C147 1.44, Zn131 1.92, Zn136 1.97"}, "bader_charges_e": {"Zn131": 1.42, "Zn136": 1.37, "F139": -0.86, "B145": 2.44, "O146": -1.17}, "gap_eV": {"r²SCAN+rVV10": 1.77, "HSE06-D3(BJ)": 3.04}, "dipole_e_Å": 0.69, "other_bonds_since_the_reactants": "Zn136–O146 formed"}, {"state": "the surface after the step", "is": "a minimum", "lengths_Å": {"O146–Zn131": 1.93}, "stiff_vibrations_per_cm": [1475, 1489, 1499, 3009, 3086, 3097], "bonded_neighbours_Å": {"Zn131": "O146 1.93, O117 2.01, F144 1.96, F122 2.10, F107 2.28", "Zn136": "O128 1.91, O146 1.96, O120 2.10, F141 1.96", "O146": "C147 1.44, Zn131 1.93, Zn136 1.96"}, "bader_charges_e": {"Zn131": 1.41, "Zn136": 1.37, "O146": -1.18}, "gap_eV": {"r²SCAN+rVV10": 1.78, "HSE06-D3(BJ)": 3.06}, "band_edges_from_the_vacuum_eV": {"r²SCAN+rVV10": {"highest_filled": -7.54, "lowest_empty": -5.76}, "HSE06-D3(BJ)": {"highest_filled": -8.48, "lowest_empty": -5.42}}, "dipole_e_Å": 0.24, "other_bonds_since_the_reactants": "Zn136–O146 formed"}, {"state": "the leaving gas", "is": "a molecule of BC₂H₆O₂F", "stiff_vibrations_per_cm": [1402, 1462], "bonded_neighbours_Å": {"F139": "B145 1.34"}, "bader_charges_e": {"F139": -0.85, "B145": 2.44}, "homo_lumo_gap_eV": {"r²SCAN+rVV10": 7.12, "HSE06-D3(BJ)": 7.67}}]}, "structures": {"about": "Positions in Å of the reacting groups and the atoms that hold them, with the vacuum along +z. The minima and saddles are r²SCAN+rVV10's. The slab is periodic in its plane, so two bonded atoms may be printed a cell apart.", "the path's start": "F107 -1.07 4.65 16.03; O117 0.63 7.18 16.30; O120 -2.82 1.64 16.29; F122 1.83 4.49 16.86; O128 0.29 1.63 17.05; Zn131 0.22 5.65 17.56; Zn136 -1.38 2.25 17.69; F139 -2.57 3.74 18.51; F141 -2.23 0.91 18.83; F144 1.27 6.65 18.87; B145 -1.57 4.53 19.24; O146 -0.31 3.86 18.73; C147 0.73 3.50 19.68; H148 0.30 2.93 20.50; H149 1.46 2.89 19.15; H150 1.19 4.41 20.07; O151 -1.77 4.55 20.60; C152 -2.37 3.43 21.24; H153 -2.19 3.53 22.32; H154 -3.44 3.40 21.05; H155 -1.93 2.48 20.90; O156 -1.52 5.85 18.61; C157 -1.78 7.01 19.44; H158 -2.85 7.06 19.66; H159 -1.21 6.93 20.36; H160 -1.47 7.89 18.89", "the saddle": "F107 -1.16 4.66 15.98; O117 0.66 7.14 16.35; O120 -2.76 1.72 16.28; F122 1.89 4.46 16.87; O128 0.27 1.68 17.06; Zn131 0.27 5.65 17.65; Zn136 -1.36 2.53 17.62; F139 -2.89 5.23 18.60; F141 -2.35 1.31 18.83; F144 1.56 6.54 18.84; B145 -2.00 5.73 19.48; O146 -0.54 4.09 18.54; C147 0.30 3.61 19.61; H148 -0.28 2.98 20.28; H149 1.14 3.03 19.22; H150 0.69 4.46 20.18; O151 -2.03 5.39 20.77; C152 -2.92 4.34 21.19; H153 -2.70 4.13 22.23; H154 -3.96 4.65 21.08; H155 -2.75 3.44 20.59; O156 -1.21 6.75 19.00; C157 -0.74 7.75 19.95; H158 -1.60 8.16 20.47; H159 -0.03 7.31 20.64; H160 -0.26 8.53 19.36", "the path's end": "F107 -1.12 4.70 15.86; O117 0.62 7.13 16.35; O120 -2.80 1.69 16.25; F122 1.87 4.46 16.85; O128 0.21 1.73 17.07; Zn131 0.20 5.60 17.58; Zn136 -1.45 2.54 17.59; F139 -3.04 6.46 19.13; F141 -2.37 1.27 18.80; F144 1.44 6.46 18.83; B145 -2.21 7.27 19.80; O146 -0.93 4.27 18.37; C147 -0.94 4.22 19.81; H148 -1.96 4.11 20.17; H149 -0.34 3.37 20.16; H150 -0.50 5.13 20.23; O151 -2.47 7.62 21.08; C152 -3.75 7.31 21.63; H153 -3.74 7.64 22.67; H154 -4.53 7.85 21.09; H155 -3.95 6.24 21.58; O156 -1.07 7.64 19.15; C157 -0.22 8.59 19.83; H158 -0.82 9.31 20.37; H159 0.44 8.06 20.52; H160 0.36 9.11 19.07"}, "notes_on_the_results": {"doubts": ["The bond B145–F139 is already made at the path's start, so the reagent is chemically bound there.", "At the saddle none of the step's own bonds is clearly forming or breaking: each is either well beyond a bond's length or little changed by the unstable mode, in which H154 moves most. So it's either a very loose saddle or that of another motion on the way, such as a group's turning. Values that rest on it are this path's, and a better path may lie lower."]}, "run_times": ["search for a molecule's low forms with the learned potential OrbMol-v2, 2 runs (12 to 16 atoms): 14 to 39 s each on 8 vCPUs (Intel Xeon).", "search for the step's paths with the learned potential PET-MAD and D3(BJ), 2 runs (160 atoms): 8,119 to 12,318 s each on 16 vCPUs (AMD EPYC).", "r²SCAN+rVV10 relaxation in our DFT code, with the learned potential PET-MAD choosing the steps, 16 runs (144 to 160 atoms): 44 to 329 s each on 16 vCPUs (AMD EPYC, AMD EPYC 9755, Intel Xeon).", "r²SCAN+rVV10 single point in our DFT code, with a search for lower electronic states, 26 runs (144 to 160 atoms): 78 to 297 s each on 16 vCPUs (AMD EPYC, AMD EPYC 9755, Intel Xeon, Intel Xeon 6975P-C).", "r²SCAN+rVV10 relaxation of a molecule in our DFT code, with the learned potential PET-MAD choosing the steps, 4 runs (12 to 16 atoms): 29 to 44 s each on 8 vCPUs (AMD EPYC 9755, Intel Xeon).", "r²SCAN+rVV10 single point of a molecule in our DFT code, with a search for lower electronic states, 7 runs (12 to 16 atoms): 37 to 92 s each on 8 vCPUs (AMD EPYC 9755, Intel Xeon).", "r²SCAN+rVV10 search for saddles and their ends in our DFT code, with the learned potential PET-MAD choosing the steps, 2 runs (160 atoms): 1,274 to 7,227 s each on 16 vCPUs (AMD EPYC, Intel Xeon).", "rev-vdW-DF2 single point of a molecule in our DFT code, with a search for lower electronic states, 5 runs (12 to 16 atoms): 28 to 57 s each on 8 vCPUs (AMD EPYC, AMD EPYC 9755, Intel Xeon).", "RPBE single point of a molecule in our DFT code, with a search for lower electronic states, 5 runs (12 to 16 atoms): 16 to 36 s each on 8 vCPUs (AMD EPYC 9755, Intel Xeon).", "HSE06-D3(BJ) single point of a molecule in our DFT code, with a search for lower electronic states, 3 runs (12 to 16 atoms): 11 to 16 s each on one H100.", "ωB97M-V single point of a molecule in our DFT code, with a search for lower electronic states, 3 runs (12 to 16 atoms): 16 to 21 s each on one H100.", "HSE06-D3(BJ) single point of a molecule in our DFT code, with a search for lower electronic states, 2 runs (12 atoms): 35 to 64 s each on 8 vCPUs (AMD EPYC, AMD EPYC 9755).", "ωB97M-V single point of a molecule in our DFT code, with a search for lower electronic states, 2 runs (12 atoms): 122 to 171 s each on 8 vCPUs (AMD EPYC 9755).", "rev-vdW-DF2 single point in our DFT code, with a search for lower electronic states, 3 runs (144 to 148 atoms): 48 to 234 s each on 16 vCPUs (AMD EPYC, Intel Xeon).", "RPBE single point in our DFT code, with a search for lower electronic states, 3 runs (144 to 148 atoms): 33 to 145 s each on 16 vCPUs (AMD EPYC, Intel Xeon).", "HSE06-D3(BJ) single point in our DFT code, with a search for lower electronic states, 2 runs (144 to 148 atoms): 15 to 20 s each on one H100.", "ωB97M-V single point in our DFT code, with a search for lower electronic states (144 atoms): 29 s on one H100.", "rev-vdW-DF2 single points on 4 structures in our DFT code, with a search for lower electronic states, 2 runs (160 atoms): 325 to 490 s each on 16 vCPUs (AMD EPYC, Intel Xeon 6975P-C).", "RPBE single points on 4 structures in our DFT code, with a search for lower electronic states, 2 runs (160 atoms): 332 to 341 s each on 16 vCPUs (AMD EPYC, Intel Xeon).", "HSE06-D3(BJ) single points on 4 structures in our DFT code, with a search for lower electronic states, 2 runs (160 atoms): 72 to 80 s each on one H100.", "ωB97M-V single points on 4 structures in our DFT code, with a search for lower electronic states, 2 runs (160 atoms): 154 to 173 s each on one H100.", "r²SCAN+rVV10 force constants by finite differences in our DFT code, 13 runs (144 to 160 atoms): 563 to 2,712 s each on 16 vCPUs (AMD EPYC, AMD EPYC 9755, Intel Xeon).", "r²SCAN+rVV10 force constants by finite differences in our DFT code, 3 runs (12 to 16 atoms): 140 to 381 s each on 8 vCPUs (AMD EPYC 9755, Intel Xeon).", "search for bound states with the learned potential PET-MAD and D3(BJ), 2 runs (160 atoms): 447 to 457 s each on 16 vCPUs (AMD EPYC, AMD EPYC 9755).", "r²SCAN+rVV10 search for a saddle and its ends in our DFT code, with the learned potential PET-MAD choosing the steps (160 atoms): 1,689 s on 16 vCPUs (AMD EPYC 9755).", "r²SCAN+rVV10 chain of points between two minima in our DFT code, with the learned potential PET-MAD choosing the steps (160 atoms): 224 s on 16 vCPUs (AMD EPYC 9755).", "rev-vdW-DF2 single points on 3 structures in our DFT code, with a search for lower electronic states (160 atoms): 430 s on 16 vCPUs (AMD EPYC 9755).", "RPBE single points on 3 structures in our DFT code, with a search for lower electronic states (160 atoms): 307 s on 16 vCPUs (AMD EPYC 9755).", "HSE06-D3(BJ) single points on 3 structures in our DFT code, with a search for lower electronic states (160 atoms): 56 s on one H100.", "ωB97M-V single points on 3 structures in our DFT code, with a search for lower electronic states (160 atoms): 118 s on one H100.", "HSE06-D3(BJ) single point in our DFT code, with a search for lower electronic states (144 atoms): 15 s on one H200.", "ωB97M-V single point in our DFT code, with a search for lower electronic states (144 atoms): 29 s on one H200.", "search for low forms with the learned potential PET-MAD and D3(BJ) (148 atoms): 1,010 s on 16 vCPUs (AMD EPYC).", "ωB97M-V single point in our DFT code, with a search for lower electronic states (148 atoms): 2,742 s on 16 vCPUs (Intel Xeon).", "r²SCAN+rVV10 relaxation of a molecule in our DFT code, with the learned potential OrbMol-v2 choosing the steps, 3 runs (12 to 16 atoms): 38 to 59 s each on 16 vCPUs (AMD EPYC, Intel Xeon)."]}